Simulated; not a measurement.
{"formula": "C17H15N3S2", "space_group": "P-1", "property": "band gap", "method": {"name": "HSE06, without phonons or spin–orbit coupling, but for the values that name the coupling", "program": "dft", "known_error": ""}, "notes": ["Coordinates of k are in the reciprocal axes of the conventional cell."], "values": {"band_gap_eV": 3.77, "gap_type": "direct", "valence_top_at": "zone-boundary point k = (0, 0.5, 0)", "conduction_bottom_at": "zone-boundary point k = (0, 0.5, 0)", "least_direct_gap_eV": 3.77, "band_gap_with_spin_orbit_eV": 3.77}, "structure": {"cell": {"a": 5.588, "b": 11.35, "c": 12.001, "alpha": 101.1, "beta": 91.7, "gamma": 99.26}, "sites": [["C", "2i", 0.0386, 0.3601, 0.103], ["C", "2i", 0.0376, 0.7526, 0.8675], ["C", "2i", 0.0636, 0.7502, 0.4988], ["C", "2i", 0.0818, 0.1498, 0.091], ["C", "2i", 0.1209, 0.2177, 0.4417], ["C", "2i", 0.1493, 0.7147, 0.2093], ["C", "2i", 0.2093, 0.8379, 0.2063], ["C", "2i", 0.2378, 0.3749, 0.0373], ["C", "2i", 0.2785, 0.1658, 0.0245], ["C", "2i", 0.3151, 0.6551, 0.2551], ["C", "2i", 0.3182, 0.3035, 0.4023], ["C", "2i", 0.3457, 0.7064, 0.7261], ["C", "2i", 0.3602, 0.2792, 0.9983], ["C", "2i", 0.4013, 0.1064, 0.313], ["C", "2i", 0.3966, 0.1574, 0.7035], ["C", "2i", 0.4365, 0.903, 0.2517], ["C", "2i", 0.4577, 0.2804, 0.702], ["H", "2i", -0.0286, 0.6658, 0.1754], ["H", "2i", 0.0199, 0.0618, 0.1126], ["H", "2i", 0.0564, 0.5652, 0.8681], ["H", "2i", 0.0817, 0.655, 0.4762], ["H", "2i", 0.08, 0.883, 0.1687], ["H", "2i", 0.198, 0.8163, 0.4704], ["H", "2i", 0.2196, 0.107, 0.6703], ["H", "2i", 0.2416, 0.3679, 0.3607], ["H", "2i", 0.296, 0.4634, 0.016], ["H", "2i", 0.2684, 0.5593, 0.2576], ["H", "2i", 0.295, 0.8711, 0.8048], ["H", "2i", 0.3257, 0.3257, 0.6671], ["H", "2i", 0.3706, 0.0896, 0.9939], ["H", "2i", 0.439, 0.3568, 0.4743], ["H", "2i", 0.5159, 0.292, 0.9477], ["N", "2i", 0.2338, 0.7793, 0.8014], ["N", "2i", 0.4587, 0.2316, 0.3222], ["N", "2i", 0.4936, 0.9721, 0.7494], ["S", "2i", 0.1669, 0.067, 0.4012], ["S", "2i", 0.2693, 0.5555, 0.6848]], "relaxed_in": "r²SCAN+rVV10", "starting_structure": "a measured one from the Crystallography Open Database"}, "ground_state": {"method": "r²SCAN+rVV10", "program": "dft", "energy_above_hull_meV_per_atom": 219, "band_gap_eV": 2.99, "magnetic_order": "none"}, "notes_on_the_results": {"notes": ["The conduction bands are as low at the zone-boundary point k = (0, 0.5, −0.5), to within 0.01 eV.", "Spin–orbit coupling doesn't change the gap in r²SCAN on this structure, and so is taken not to change HSE06's."]}, "run_times": {"this_property": ["HSE06 single point with band energies (74 atoms, 12 k-points, bands at 6 k-points): 55 s on 32 vCPUs (Intel Xeon).", "r²SCAN single point, 2 runs (74 atoms): 8 s (16 k-points) and 19 s (60 k-points) on 16 vCPUs (AMD EPYC).", "r²SCAN single point with band energies, 3 runs (74 atoms, 16 k-points): from 14 s (bands at 30 k-points) to 59 s (bands at 41 k-points) on 16 vCPUs, summing to 1.8 min.", "r²SCAN+SOC single point with band energies (74 atoms, 16 k-points, with a search for the band edges over many further k-points): 30 s on 16 vCPUs (AMD EPYC).", "Together these used 73 vCPU-minutes.", "Of these, the runs added for a study of the band edges with spin–orbit coupling (methods run: r²SCAN, r²SCAN+SOC) used 44 vCPU-minutes.", "A calculation may also rest on runs that weren't added for it."]}}